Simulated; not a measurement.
{"formula": "V6RhSn", "space_group": "Pm-3", "property": "orbital make-up of the electronic states", "method": {"name": "r²SCAN, with Löwdin's projections of the states", "program": "our DFT code", "known_error": "In our tests on 61 crystals, our DFT code and VASP agreed within 0.05 eV on a centre and 1 point on a share nine times in ten, but another choice of orbitals often changes a share by 10 to 60% of itself, and typically moves a centre by 0.1 eV, or by 0.3 for an early metal's d and 0.7 for a metal's p."}, "notes": ["Our DFT code projects the states on free atoms' orbitals, made orthogonal by Löwdin's method, and our own script averages over energy, so counts and shares are approximate.", "A shell's centre is the mean energy of the middle 80% of its filled states, over all its element's atoms, and its marks are the means around their 10% and 90% points. Its count includes its share of the bonds, so a formally empty shell has one too.", "Energies are from the Fermi level, and states are counted down to −12 eV, or −17 for V 3d, Sn 5s and Sn 5p. A shell may have gaps between its marks, so its centre is a mean and needn't be a level. Weight in a distant band can pull a mark far out, and the centre too.", "Densities of states are of both spins, and are converged to about 5%, except beside narrow peaks and in dips. Those at the Fermi level are averaged over about 0.1 eV, so beside a steep edge they take in its tail.", "The rest of the states lies in shells that aren't named, such as most elements' outer s, or in no orbital, as between the atoms. Most metals' empty p shells aren't projected on, so their neighbours' counts and shares take in part of that weight.", "These states are calculated without spin–orbit coupling, which would split Sn 5p."], "caution": "The crystal's structure or ground state is in some doubt; see the notes after the results.", "structure": {"cell": {"a": 4.85}, "sites": [["V", "6f", 0.2388, 0, 0.5], ["Rh", "1a", 0, 0, 0], ["Sn", "1b", 0.5, 0.5, 0.5]], "relaxed_in": "r²SCAN", "starting_structure": "a calculated one from the Open Quantum Materials Database"}, "values": {"filled_shells": {"V 3d": {"electrons_per_atom": 4.0, "centre_eV": -1.68, "lower_mark_eV": -3.9, "upper_mark_eV": -0.4}, "Rh 4d": {"electrons_per_atom": 8.2, "centre_eV": -3.56, "lower_mark_eV": -4.4, "upper_mark_eV": -1.8}, "Sn 5s": {"electrons_per_atom": 1.3, "centre_eV": -8.96, "lower_mark_eV": -9.7, "upper_mark_eV": -5.2}, "Sn 5p": {"electrons_per_atom": 3.2, "centre_eV": -3.86, "lower_mark_eV": -5.6, "upper_mark_eV": -1.8}}, "states_at_the_fermi_level_per_eV_per_atom": 0.89, "mean_states_per_eV_per_atom_in_ranges_from_the_fermi_level": {"−1.5 to 0 eV": 1.22, "−0.3 to 0 eV": 0.97, "0 to 0.3 eV": 1.3, "0 to 1.5 eV": 1.0}, "shares_at_the_fermi_level_percent": {"V 3d": 81, "Rh 4d": 6, "Sn 5p": 2, "the rest": 11}, "states_at_the_fermi_level_per_eV_per_atom_of_its_element": {"V 3d": 0.96, "Rh 4d": 0.44, "Sn 5s": 0.026, "Sn 5p": 0.14}}, "ground_state": {"method": "r²SCAN", "program": "our DFT code", "energy_above_hull_meV_per_atom": 75, "magnetic_order": "antiferromagnetic", "kind_of_order_is_decided_in_this_method": false}, "notes_on_the_results": {"notes": ["Within 1.5 eV of the Fermi level the density of states, per eV and atom and averaged over about 0.1 eV, is highest (1.78) at −1.35 eV. It stays above half of that from −2.18 to −0.63 eV, which reaches beyond those 1.5 eV. Within 1.5 eV of the Fermi level it is lowest (0.44) at +0.80 eV.", "The remaining notes are on the crystal's structure and ground state.", "The magnetic order is undecided, since the lowest states are too close to rank with confidence. DFT often gives a metal weak moments that the real one lacks, so this one's may not be real."]}, "run_times": {"this_property": ["Our DFT code, r²SCAN single point with density of states (8 atoms, 8×8×8 k-mesh, 14×14×14 k-mesh for the density of states, spin-polarised): 95 s on 16 vCPUs (AMD EPYC)."]}}